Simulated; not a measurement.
{"series": "The ions of Zr(OH)2X2, in the gas", "what_changes": "the ligand X", "about": "These values are gathered from the members' own records, and the series may have further members that aren't given here. A pair of members is compared in the methods that have both. The methods disagree on it if two put it in opposite orders, each by more than any stated margin, and it's otherwise too close to tell if one is within that margin. Signs are counted likewise. A percentage is null where the mean size is within the margin. Agreement between methods doesn't show that they're right.", "quantities": [{"quantity": "the vertical ionisation energy, in eV", "methods_and_checks": ["Single points in PySCF, in a triple-zeta basis with diffuse functions (quadruple zeta for CCSD(T)), on ωB97X-D3(BJ) structures, with a shared spin–orbit shift and, unless the value is vertical, zero-point energy. A member may never have been made. The check that follows covers only the members that are marked as within it. On 24 measured vertical ionisation energies of transition metals' compounds (d⁰ and d¹⁰ halides and oxides, metallocenes and two carbonyls), ωB97M-V is off by a mean of 0.22 eV (2.3%), which passes the limit of 5% that was set beforehand, as do its trends."], "members": [{"member": "ZrF2(OH)2 (X = F)", "ωB97M-V": 12.2, "PBE0-D3(BJ)": 11.79, "r²SCAN-D4": 11.46, "B2GP-PLYP-D3(BJ)": 12.19, "CCSD(T)": 12.31}, {"member": "ZrCl2(OH)2 (X = Cl)", "ωB97M-V": 11.33, "PBE0-D3(BJ)": 10.92, "r²SCAN-D4": 10.64, "B2GP-PLYP-D3(BJ)": 11.2, "CCSD(T)": 11.38}, {"member": "Zr(NMe2)2(OH)2 (X = NMe2, dimethylamido)", "ωB97M-V": 7.75, "PBE0-D3(BJ)": 7.51, "r²SCAN-D4": 7.27, "B2GP-PLYP-D3(BJ)": 7.74}], "agreement": {"margin": 0.05, "all methods": {"on_each_member's_sign": {"agree": 3, "disagree": 0}, "on_each_pair's_order": {"agree": 3, "disagree": 0}}, "PBE0-D3(BJ) against ωB97M-V": {"on_each_member's_sign": {"agree": 3, "disagree": 0}, "on_each_pair's_order": {"agree": 3, "disagree": 0}, "mean_difference": -0.353, "mean_absolute_difference_as_percent_of_the_mean_size": 3.4, "mean_absolute_difference_in_changes_between_members_as_percent_of_their_mean_size": 3.8}, "r²SCAN-D4 against ωB97M-V": {"on_each_member's_sign": {"agree": 3, "disagree": 0}, "on_each_pair's_order": {"agree": 3, "disagree": 0}, "mean_difference": -0.637, "mean_absolute_difference_as_percent_of_the_mean_size": 6.1, "mean_absolute_difference_in_changes_between_members_as_percent_of_their_mean_size": 5.8}, "B2GP-PLYP-D3(BJ) against ωB97M-V": {"on_each_member's_sign": {"agree": 3, "disagree": 0}, "on_each_pair's_order": {"agree": 3, "disagree": 0}, "mean_difference": -0.05, "mean_absolute_difference_as_percent_of_the_mean_size": 0.5, "mean_absolute_difference_in_changes_between_members_as_percent_of_their_mean_size": 2.7}, "CCSD(T) against ωB97M-V": {"on_each_member's_sign": {"agree": 2, "disagree": 0}, "on_each_pair's_order": {"agree": 1, "disagree": 0}, "mean_difference": 0.08, "mean_absolute_difference_as_percent_of_the_mean_size": 0.7, "mean_absolute_difference_in_changes_between_members_as_percent_of_their_mean_size": 6.9}}}, {"quantity": "the adiabatic ionisation energy, in eV", "methods_and_checks": ["Single points in PySCF, in a triple-zeta basis with diffuse functions (quadruple zeta for CCSD(T)), on ωB97X-D3(BJ) structures, with a shared spin–orbit shift and, unless the value is vertical, zero-point energy. A member may never have been made. Each ion has the lowest form that any start reached. Other isomers weren't searched for, and may lie lower. The check that follows covers only the members that are marked as within it. On 23 measured adiabatic ionisation energies of transition metals' compounds (small oxides, carbonyls, Cp compounds and three monofluorides), ωB97M-V is off by a mean of 0.22 eV (2.9%), which passes the limit of 5% that was set beforehand, as do its trends."], "members": [{"member": "ZrF2(OH)2 (X = F)", "ωB97M-V": 11.27, "PBE0-D3(BJ)": 11.14, "r²SCAN-D4": 11.05, "B2GP-PLYP-D3(BJ)": 11.31, "CCSD(T)": 11.36}, {"member": "ZrCl2(OH)2 (X = Cl)", "ωB97M-V": 10.52, "PBE0-D3(BJ)": 10.35, "r²SCAN-D4": 10.32, "B2GP-PLYP-D3(BJ)": 10.53, "CCSD(T)": 10.65}, {"member": "Zr(NMe2)2(OH)2 (X = NMe2, dimethylamido)", "ωB97M-V": 7.05, "PBE0-D3(BJ)": 6.82, "r²SCAN-D4": 6.68, "B2GP-PLYP-D3(BJ)": 7.01}], "agreement": {"margin": 0.05, "all methods": {"on_each_member's_sign": {"agree": 3, "disagree": 0}, "on_each_pair's_order": {"agree": 3, "disagree": 0}}, "PBE0-D3(BJ) against ωB97M-V": {"on_each_member's_sign": {"agree": 3, "disagree": 0}, "on_each_pair's_order": {"agree": 3, "disagree": 0}, "mean_difference": -0.177, "mean_absolute_difference_as_percent_of_the_mean_size": 1.8, "mean_absolute_difference_in_changes_between_members_as_percent_of_their_mean_size": 2.4}, "r²SCAN-D4 against ωB97M-V": {"on_each_member's_sign": {"agree": 3, "disagree": 0}, "on_each_pair's_order": {"agree": 3, "disagree": 0}, "mean_difference": -0.263, "mean_absolute_difference_as_percent_of_the_mean_size": 2.7, "mean_absolute_difference_in_changes_between_members_as_percent_of_their_mean_size": 4.0}, "B2GP-PLYP-D3(BJ) against ωB97M-V": {"on_each_member's_sign": {"agree": 3, "disagree": 0}, "on_each_pair's_order": {"agree": 3, "disagree": 0}, "mean_difference": 0.00333, "mean_absolute_difference_as_percent_of_the_mean_size": 0.3, "mean_absolute_difference_in_changes_between_members_as_percent_of_their_mean_size": 1.9}, "CCSD(T) against ωB97M-V": {"on_each_member's_sign": {"agree": 2, "disagree": 0}, "on_each_pair's_order": {"agree": 1, "disagree": 0}, "mean_difference": 0.11, "mean_absolute_difference_as_percent_of_the_mean_size": 1.0, "mean_absolute_difference_in_changes_between_members_as_percent_of_their_mean_size": 5.3}}}, {"quantity": "the adiabatic electron affinity, in eV", "methods_and_checks": ["Single points in PySCF, in a triple-zeta basis with diffuse functions (quadruple zeta for CCSD(T)), on ωB97X-D3(BJ) structures, with a shared spin–orbit shift and, unless the value is vertical, zero-point energy. A member may never have been made. Each ion has the lowest form that any start reached. Other isomers weren't searched for, and may lie lower. The check that follows covers only the members that are marked as within it. On 36 measured adiabatic electron affinities of transition metals' compounds (mostly oxides and carbonyls, with only two halides), ωB97M-V is off by a mean of 0.20 eV (9.8%), which passes the limit of 12% that was set beforehand, as do its trends."], "members": [{"member": "ZrF2(OH)2 (X = F)", "note": "In ωB97M-V the anion lies above the neutral and a free electron, so it's at best metastable.", "ωB97M-V": -0.13, "PBE0-D3(BJ)": -0.08, "r²SCAN-D4": -0.02, "B2GP-PLYP-D3(BJ)": -0.13, "CCSD(T)": -0.11}, {"member": "ZrCl2(OH)2 (X = Cl)", "ωB97M-V": 0.52, "PBE0-D3(BJ)": 0.49, "r²SCAN-D4": 0.51, "B2GP-PLYP-D3(BJ)": 0.43, "CCSD(T)": 0.47}, {"member": "Zr(NMe2)2(OH)2 (X = NMe2, dimethylamido)", "note": "In ωB97M-V the anion lies above the neutral and a free electron, so it's at best metastable.", "ωB97M-V": -0.49, "PBE0-D3(BJ)": -0.48, "r²SCAN-D4": -0.38, "B2GP-PLYP-D3(BJ)": -0.56}], "agreement": {"margin": 0.05, "all methods": {"on_each_member's_sign": {"agree": 2, "disagree": 0, "too_close_to_tell": 1}, "on_each_pair's_order": {"agree": 3, "disagree": 0}}, "PBE0-D3(BJ) against ωB97M-V": {"on_each_member's_sign": {"agree": 3, "disagree": 0}, "on_each_pair's_order": {"agree": 3, "disagree": 0}, "mean_difference": 0.01, "mean_absolute_difference_as_percent_of_the_mean_size": 7.9, "mean_absolute_difference_in_changes_between_members_as_percent_of_their_mean_size": 7.9}, "r²SCAN-D4 against ωB97M-V": {"on_each_member's_sign": {"agree": 2, "disagree": 0, "too_close_to_tell": 1}, "on_each_pair's_order": {"agree": 3, "disagree": 0}, "mean_difference": 0.07, "mean_absolute_difference_as_percent_of_the_mean_size": 20.2, "mean_absolute_difference_in_changes_between_members_as_percent_of_their_mean_size": 11.9}, "B2GP-PLYP-D3(BJ) against ωB97M-V": {"on_each_member's_sign": {"agree": 3, "disagree": 0}, "on_each_pair's_order": {"agree": 3, "disagree": 0}, "mean_difference": -0.0533, "mean_absolute_difference_as_percent_of_the_mean_size": 14.0, "mean_absolute_difference_in_changes_between_members_as_percent_of_their_mean_size": 8.9}, "CCSD(T) against ωB97M-V": {"on_each_member's_sign": {"agree": 2, "disagree": 0}, "on_each_pair's_order": {"agree": 1, "disagree": 0}, "mean_difference": -0.015, "mean_absolute_difference_as_percent_of_the_mean_size": 10.8, "mean_absolute_difference_in_changes_between_members_as_percent_of_their_mean_size": 10.8}}}, {"quantity": "the peak of the total cross section for ionisation by electrons, in Å²", "methods_and_checks": ["The binary-encounter-Bethe (BEB) model, on PySCF's Hartree–Fock orbitals with its threshold moved to DFT's ionisation energy, or on G₀W₀'s levels from ωB97X-D3(BJ). Both have core potentials beyond Ne. On 1 measured peak cross section of a transition metal's compound, BEB on Hartree–Fock's levels is off by 0.30 Å² (2.0%), but that is too few to judge."], "members": [{"member": "ZrF2(OH)2 (X = F)", "BEB on Hartree–Fock's levels": 8.72, "BEB on G₀W₀'s levels": 10.4}, {"member": "ZrCl2(OH)2 (X = Cl)", "BEB on Hartree–Fock's levels": 13.1, "BEB on G₀W₀'s levels": 15.1}, {"member": "Zr(NMe2)2(OH)2 (X = NMe2, dimethylamido)", "BEB on Hartree–Fock's levels": 23.2, "BEB on G₀W₀'s levels": 26.9}], "agreement": {"BEB on G₀W₀'s levels against BEB on Hartree–Fock's levels": {"on_each_member's_sign": {"agree": 3, "disagree": 0}, "on_each_pair's_order": {"agree": 3, "disagree": 0}, "mean_difference": 2.46, "mean_absolute_difference_as_percent_of_the_mean_size": 16.4, "mean_absolute_difference_in_changes_between_members_as_percent_of_their_mean_size": 14.0}}}, {"quantity": "the mean static electronic polarisability, in Å³", "methods_and_checks": ["ωB97M-V without its VV10 term, in PySCF, with all electrons in x2c-TZVPPall and diffuse functions. The polarisability is the electronic part alone, from the dipole in small static fields. The check that follows covers only the members that are marked as within it. On 16 measured polarisabilities (of hydrides, halides, three metallocenes and OsO4), ωB97M-V is off by a mean of 0.31 Å³ (3.6%), which passes the limit of 6% that was set beforehand, as do its trends."], "members": [{"member": "ZrF2(OH)2 (X = F)", "ωB97M-V": 6.75}, {"member": "ZrCl2(OH)2 (X = Cl)", "ωB97M-V": 11.3}, {"member": "Zr(NMe2)2(OH)2 (X = NMe2, dimethylamido)", "ωB97M-V": 18.1}]}]}